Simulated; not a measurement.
{"formula": "BaWO4", "space_group": "I4_1/a", "property": "the electronic and static permittivities, Born charges and optical vibrations at Γ", "method": {"name": "the dielectric response, starting from the crystal as relaxed in HSE06", "program": "our DFT code", "run_in": "HSE06", "as_run": ["Our DFT code calculated the response to a field and the vibrations at Γ by perturbation theory in HSE06, for the relaxed crystal. The force constants come from a coarser k-mesh than usual, and are corrected by the change that r²SCAN shows between the two."], "by_quantity": ["birefringence: HSE06, of the electrons alone, at long wavelengths; in size", "refractive index: HSE06, of the electrons alone, at long wavelengths"], "in_general": "Perturbation theory gives the electronic permittivity and, except in most magnets, the Born charges. Where it can't take the ground state's functional, another stands in. Harmonic vibrations give the ions' part. Against measurements, r²SCAN's electronic permittivity was typically 5% off (HSE06's 2%), at worst 31% high or 66% low, and the top frequency 3%. Across 120 crystals, r²SCAN's static permittivity was typically 4% off below 20, and 21% above. Our DFT code gives the electrons' response and force constants. A repeat uses VASP. Our own scripts take slopes where runs give only forces or Berry phases, impose symmetry and sum rules, find the modes, and apply Gonze and Lee's formulas."}, "notes": ["Our DFT code calculated the response to a field and the vibrations at Γ by perturbation theory in HSE06, for the relaxed crystal. The force constants come from a coarser k-mesh than usual, and are corrected by the change that r²SCAN shows between the two."], "values": {"electronic_permittivity": 3.12, "static_permittivity": 9.1, "refractive_index": 1.766, "birefringence": 0.003, "lowest_optical_vibration_at_Γ_in_cm⁻¹": 65, "highest_vibration_at_Γ_without_the_longitudinal_shift_in_cm⁻¹": 959, "highest_vibration_at_Γ_with_the_longitudinal_shift_in_cm⁻¹": 959}, "structure": {"origin_choice": 2, "cell": {"a": 5.657, "c": 12.725}, "sites": [["Ba", "4a", 0, 0.25, 0.125], ["W", "4b", 0, 0.25, 0.625], ["O", "16f", 0.1227, 0.0201, 0.7028]], "relaxed_in": "HSE06", "starting_structure": "a calculated one from the Materials Project"}, "notes_on_the_results": {"notes": ["Electronic permittivity ε∞, with the ions held: 3.12 in the plane of a and b and 3.11 along c, with a mean of 3.12. Well below the gap and above the vibrations, the mean gives a refractive index of 1.766, and the birefringence is 0.003, with the lower index for a field along c.", "Born charges in e, as means over directions: Ba +2.98, W +4.14, O −1.78 (principal values −3.28, −1.15 and −0.91).", "Static permittivity, with the ions free and the cell held: 9.55 in the plane of a and b and 8.09 along c, with a mean of 9.06. Of the 5.94 that the ions add to the mean, 3.19 comes from the vibration at 103 cm⁻¹ (kinetic energy 53% Ba, 30% O and 18% W), 1.10 from that at 107 cm⁻¹ (64% Ba and 30% W) and 0.49 from that at 821 cm⁻¹ (87% O and 13% W). The polar vibrations' mean frequency, weighted by what each adds and taken over inverse squares, is 118 cm⁻¹.", "Optical vibrations at Γ, without the longitudinal shift, run from 65 to 959 cm⁻¹, and number 33. The lowest one's kinetic energy is 74% W, 16% O and 11% Ba, and the highest one's 100% O. With the field that a long polar wave brings, the polar vibrations reach 917 cm⁻¹ at most, so the highest frequency is still the 959 of one that isn't polar."]}, "run_times": {"this_calculation": ["Our DFT code, HSE06 DFPT Γ-point phonons with their ground state (12 atoms, 3×3×3 k-mesh): 12 min on 16 vCPUs (Intel Xeon).", "Our DFT code, r²SCAN DFPT Γ-point phonons with their ground state, 2 runs (12 atoms): 38 s (3×3×3 k-mesh) and 2.6 min (4×4×4 k-mesh) on 16 vCPUs.", "Our DFT code, HSE06 single point (12 atoms, 16 k-points): 16 s on 16 vCPUs (Intel Xeon).", "Our DFT code, HSE06 DFPT permittivity and Born charges with their ground state (12 atoms, 16 k-points): 80 s on 16 vCPUs (Intel Xeon).", "Together these used 4.6 vCPU-hours."]}}